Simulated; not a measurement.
{"material": "amorphous Zr₀.₇Ti₀.₃O₂ on GaP", "family": "amorphous insulators on silicon, germanium and other cubic channels", "design": {"channel": "GaP", "host": "Zr", "guest": "Ti", "share": 0.3, "nitrogen": 0}, "what": "one periodic stack of amorphous Zr₀.₇Ti₀.₃O₂ and GaP(001), with two interfaces", "formula": "Ga48Ti12Zr28O92P40", "method": "A stack is periodic, with two abrupt interfaces on GaP(001), and has no native oxide, interlayer, hydrogen or fixed charge. Both of the channel's faces end in Ga. The insulator has just enough extra anions to take the electrons of the faces' cut bonds. The insulator was melted and quenched between the faces by the learned potential PET-MAD, with every mass set to 25 u, under restraints that keep the channel whole, its back bonds free of anions, the anions apart and the film unpolarised. Then r²SCAN relaxed it for up to about eight steps at one k-point, with the channel's inner planes held, and lined up the two sides by the potentials at their atoms. The insulator's edges are medians over 6 cells of the glass alone, which PET-MAD quenched and r²SCAN relaxed. They are from PBE0 with 1/ε∞ of exact exchange, in one snapshot of PET-MAD's zero-point and 300 K vibrations. The channel's edges are HSE06's at r²SCAN's lattice, with the valence edge raised as spin–orbit coupling raises r²SCAN's. The code is our DFT code, but for the channel's lattice and spin–orbit shift and the glass's ε∞, which are VASP's.", "check_against_measurements": {"summary": "This method failed its check, against internal photoemission from one group on 12 channels and photoemission from seven groups on silicon. Between channels, a change in the insulator's conduction edge over the channel's valence edge was 0.68 eV off (root mean square), where 0.5 was allowed and predicting no change gives 0.70. A change of insulator was 0.69 eV off for electrons, against 0.64, and 0.87 for holes, against 0.92. Without silica, both were about twice as far off as predicting no change. Against internal photoemission, the conduction edges of insulators other than silica lay 0.5 eV too low on silicon, on average, and 0.5 eV too high on germanium. Barriers for holes were 0.7 eV too high on average, and Al₂O₃'s and HfO₂'s on silicon 0.9 to 2.3 eV too high. Nine of the alloy channels weren't compared, SiGe among them. The channel's gap, which the barrier for electrons subtracts, is unchecked, as are the density, the permittivity and the bonds.", "properties": {}}, "caveats": ["The potential feels no long-range field, and it sets where the ions near the interface end up, and so the interface's dipole. Melting eight pairs again in r²SCAN moved their mean barriers by up to 0.7 eV, and the standard errors leave that out.", "A stack has a gap if r²SCAN gives it over 0.3 eV at its one k-point. The others are averaged in, and the mean is unsound if they are the majority.", "By our own rule, a cell is partly crystallised if its cations' strongest Bragg peak is over half a perfect crystal's. Glassy ones have 0.15 to 0.4 of it, and some lie between.", "The hybrid's gaps of these glasses can miss those of real films by about 2 eV either way. Silica's is 9.9 eV against a measured 8.9 (Afanas'ev and Stesmans, 2000)."], "this_stack": {"electron_barrier_ev": 0.724, "hole_barrier_ev": 2.014, "r2scan_gap_at_one_k_point_ev": 1.851}, "mean_of_all_stacks": {"electron_barrier_ev": 0.54, "hole_barrier_ev": 2.2, "percent_with_a_gap": 100.0}, "partly_crystallised": false, "strongest_bragg_peak_of_the_cations": 0.237, "mean_atom_of_the_channel_faces": {"bonds_to_insulator_anions": 2.062, "bonds_to_insulator_cations": 0.125, "bonds_along_the_face": 0.0, "share_with_under_four_bonds": 0.0}, "largest_force_left_ev_angstrom": 0.147, "quench_ps": 13.8, "structure_from_learned_potential": {"lattice_angstrom": [[10.9, 0.0, 0.0], [0.0, 10.9, 0.0], [0.0, 0.0, 30.565]], "sites_fractional": [["Ga", 0.0529, 0.0198, 0.4493], ["Ga", 0.2577, 0.2613, 0.4356], ["Ga", 0.0012, 0.5073, 0.4438], ["Ga", 0.2305, 0.7185, 0.4428], ["Ga", 0.5091, 0.0195, 0.446], ["Ga", 0.7437, 0.2483, 0.4462], ["Ga", 0.519, 0.5124, 0.4532], ["Ga", 0.74, 0.74, 0.4515], ["P", 0.1185, 0.3799, 0.3979], ["P", 0.3789, 0.1234, 0.3977], ["P", 0.128, 0.8703, 0.4009], ["P", 0.3832, 0.6191, 0.4039], ["P", 0.6289, 0.3831, 0.403], ["P", 0.8871, 0.1231, 0.4088], ["P", 0.6237, 0.8739, 0.4059], ["P", 0.8714, 0.6312, 0.4028], ["Ga", 0.9969, 0.2472, 0.3571], ["Ga", 0.2511, 0.9978, 0.3558], ["Ga", 0.9973, 0.7514, 0.3567], ["Ga", 0.2533, 0.5015, 0.3567], ["Ga", 0.5053, 0.2543, 0.3569], ["Ga", 0.7534, 0.0003, 0.3605], ["Ga", 0.5001, 0.7519, 0.3585], ["Ga", 0.7519, 0.5035, 0.3572], ["P", 0.125, 0.125, 0.312], ["P", 0.375, 0.375, 0.312], ["P", 0.125, 0.625, 0.312], ["P", 0.375, 0.875, 0.312], ["P", 0.625, 0.125, 0.312], ["P", 0.875, 0.375, 0.312], ["P", 0.625, 0.625, 0.312], ["P", 0.875, 0.875, 0.312], ["Ga", 0.0, 0.0, 0.2675], ["Ga", 0.25, 0.25, 0.2675], ["Ga", 0.0, 0.5, 0.2675], ["Ga", 0.25, 0.75, 0.2675], ["Ga", 0.5, 0.0, 0.2675], ["Ga", 0.75, 0.25, 0.2675], ["Ga", 0.5, 0.5, 0.2675], ["Ga", 0.75, 0.75, 0.2675], ["P", 0.125, 0.375, 0.2229], ["P", 0.375, 0.125, 0.2229], ["P", 0.125, 0.875, 0.2229], ["P", 0.375, 0.625, 0.2229], ["P", 0.625, 0.375, 0.2229], ["P", 0.875, 0.125, 0.2229], ["P", 0.625, 0.875, 0.2229], ["P", 0.875, 0.625, 0.2229], ["Ga", 0.0, 0.25, 0.1783], ["Ga", 0.25, 0.0, 0.1783], ["Ga", 0.0, 0.75, 0.1783], ["Ga", 0.25, 0.5, 0.1783], ["Ga", 0.5, 0.25, 0.1783], ["Ga", 0.75, 0.0, 0.1783], ["Ga", 0.5, 0.75, 0.1783], ["Ga", 0.75, 0.5, 0.1783], ["P", 0.125, 0.125, 0.1337], ["P", 0.375, 0.375, 0.1337], ["P", 0.125, 0.625, 0.1337], ["P", 0.375, 0.875, 0.1337], ["P", 0.625, 0.125, 0.1337], ["P", 0.875, 0.375, 0.1337], ["P", 0.625, 0.625, 0.1337], ["P", 0.875, 0.875, 0.1337], ["Ga", 0.0008, 0.0003, 0.0855], ["Ga", 0.2482, 0.2505, 0.0901], ["Ga", 0.0025, 0.4983, 0.0896], ["Ga", 0.2483, 0.7537, 0.0899], ["Ga", 0.509, 0.9924, 0.0901], ["Ga", 0.7551, 0.2457, 0.0871], ["Ga", 0.5041, 0.4985, 0.0893], ["Ga", 0.7494, 0.7521, 0.0882], ["P", 0.1236, 0.3707, 0.0441], ["P", 0.384, 0.129, 0.05], ["P", 0.1358, 0.8778, 0.0401], ["P", 0.3742, 0.6255, 0.0479], ["P", 0.6376, 0.3834, 0.0427], ["P", 0.8716, 0.1182, 0.0378], ["P", 0.6277, 0.8725, 0.0425], ["P", 0.8879, 0.6329, 0.0452], ["Ga", 0.9942, 0.2553, 0.9962], ["Ga", 0.3022, 0.9796, 0.004], ["Ga", 0.0224, 0.7369, 0.9961], ["Ga", 0.2341, 0.5194, 0.0061], ["Ga", 0.5113, 0.2445, 0.005], ["Ga", 0.729, 0.0131, 0.9866], ["Ga", 0.493, 0.7433, 0.0003], ["Ga", 0.785, 0.4977, 1.0], ["O", 0.887, 0.9578, 0.8416], ["O", 0.0015, 0.5021, 0.7814], ["O", 0.5662, 0.4617, 0.7871], ["O", 0.9843, 0.4714, 0.5844], ["Zr", 0.6109, 0.6027, 0.5497], ["O", 0.0642, 0.9726, 0.5083], ["Ti", 0.17, 0.4596, 0.7541], ["O", 0.7327, 0.2981, 0.5054], ["O", 0.3491, 0.1564, 0.6856], ["O", 0.7866, 0.5763, 0.9453], ["Zr", 0.5635, 0.1077, 0.8199], ["O", 0.3368, 0.3852, 0.7497], ["O", 0.6429, 0.6215, 0.4781], ["O", 0.4884, 0.4962, 0.5155], ["O", 0.7271, 0.8373, 0.7051], ["O", 0.162, 0.7252, 0.8927], ["O", 0.474, 0.0561, 0.6064], ["O", 0.9641, 0.8055, 0.947], ["O", 0.8327, 0.7223, 0.8736], ["Ti", 0.3488, 0.3884, 0.5252], ["O", 0.5214, 0.3884, 0.69], ["O", 0.0205, 0.5188, 0.8965], ["O", 0.1802, 0.3411, 0.5229], ["O", 0.5135, 0.6993, 0.7563], ["O", 0.596, 0.1205, 0.9759], ["O", 0.5081, 0.3473, 0.8635], ["O", 0.082, 0.2013, 0.9504], ["O", 0.9929, 0.1691, 0.8193], ["Ti", 0.8713, 0.4395, 0.9129], ["O", 0.6024, 0.7918, 0.5519], ["Zr", 0.5835, 0.1869, 0.5279], ["O", 0.5812, 0.5912, 0.8672], ["Ti", 0.1731, 0.5734, 0.9107], ["O", 0.2962, 0.9546, 0.8842], ["O", 0.1235, 0.6141, 0.9739], ["Zr", 0.1939, 0.1117, 0.9105], ["O", 0.2596, 0.0003, 0.564], ["O", 0.1656, 0.145, 0.4659], ["O", 0.8631, 0.2201, 0.6126], ["O", 0.1684, 0.8062, 0.726], ["O", 0.8827, 0.3074, 0.7617], ["Zr", 0.8717, 0.6391, 0.8113], ["O", 0.8122, 0.822, 0.4968], ["O", 0.7103, 0.7309, 0.7984], ["O", 0.5608, 0.9393, 0.8036], ["O", 0.7153, 0.874, 0.9514], ["O", 0.773, 0.3449, 0.6883], ["Zr", 0.0934, 0.5161, 0.5339], ["O", 0.9327, 0.9728, 0.5887], ["Ti", 0.8151, 0.8784, 0.6576], ["Zr", 0.4475, 0.5394, 0.7276], ["Ti", 0.9824, 0.0947, 0.6227], ["O", 0.4696, 0.0149, 0.5058], ["O", 0.6792, 0.0454, 0.5523], ["Ti", 0.6363, 0.4508, 0.8385], ["O", 0.9466, 0.4532, 0.4984], ["O", 0.294, 0.8892, 0.6506], ["Zr", 0.9974, 0.8244, 0.8853], ["O", 0.042, 0.0084, 0.8974], ["Zr", 0.7765, 0.1754, 0.7231], ["O", 0.9647, 0.7943, 0.6652], ["Zr", 0.3303, 0.6299, 0.6145], ["Zr", 0.2805, 0.0635, 0.6347], ["Zr", 0.6275, 0.2142, 0.9152], ["Ti", 0.9699, 0.3452, 0.8137], ["Zr", 0.3324, 0.3388, 0.8276], ["O", 0.065, 0.6964, 0.5564], ["O", 0.5094, 0.0883, 0.8873], ["Ti", 0.9796, 0.0164, 0.7953], ["O", 0.5356, 0.8265, 0.889], ["Zr", 0.6793, 0.1148, 0.6236], ["O", 0.3048, 0.4978, 0.9516], ["Zr", 0.4689, 0.2373, 0.7232], ["Zr", 0.4624, 0.9235, 0.562], ["Zr", 0.8913, 0.1214, 0.8797], ["Zr", 0.6892, 0.7268, 0.9183], ["Zr", 0.1326, 0.1569, 0.5339], ["O", 0.8916, 0.3789, 0.9705], ["O", 0.8276, 0.6142, 0.7444], ["O", 0.1512, 0.6842, 0.6361], ["O", 0.6343, 0.1856, 0.7632], ["O", 0.1299, 0.6005, 0.4705], ["O", 0.4009, 0.8646, 0.9725], ["O", 0.8381, 0.0531, 0.666], ["O", 0.4122, 0.2519, 0.5454], ["O", 0.8258, 0.7499, 0.6], ["O", 0.2741, 0.515, 0.5658], ["O", 0.6246, 0.5928, 0.6943], ["Ti", 0.1414, 0.8366, 0.6712], ["O", 0.2768, 0.8081, 0.4902], ["O", 0.519, 0.5698, 0.6065], ["O", 0.3115, 0.4991, 0.8716], ["O", 0.0974, 0.0089, 0.6606], ["O", 0.2611, 0.2336, 0.8704], ["O", 0.6143, 0.1533, 0.6826], ["O", 0.417, 0.1973, 0.7928], ["O", 0.1488, 0.3523, 0.8039], ["O", 0.2493, 0.5985, 0.7646], ["O", 0.0269, 0.7349, 0.8199], ["O", 0.7164, 0.1687, 0.8536], ["Zr", 0.1919, 0.7764, 0.7898], ["O", 0.4962, 0.3277, 0.9511], ["Zr", 0.9031, 0.4605, 0.7176], ["O", 0.3237, 0.0742, 0.9542], ["Zr", 0.7797, 0.8836, 0.5556], ["O", 0.8842, 0.045, 0.7488], ["O", 0.8147, 0.471, 0.8331], ["O", 0.1297, 0.9505, 0.7968], ["O", 0.6884, 0.925, 0.6207], ["O", 0.0811, 0.4443, 0.7037], ["Zr", 0.4597, 0.4858, 0.9166], ["Ti", 0.68, 0.707, 0.7372], ["Ti", 0.4271, 0.9504, 0.9143], ["O", 0.8504, 0.5447, 0.6583], ["O", 0.348, 0.7761, 0.5741], ["O", 0.7363, 0.4979, 0.5795], ["O", 0.6136, 0.1466, 0.4618], ["O", 0.7081, 0.3839, 0.9029], ["O", 0.349, 0.7744, 0.8197], ["O", 0.6507, 0.2703, 0.5857], ["Zr", 0.6679, 0.4706, 0.6483], ["O", 0.5414, 0.6357, 0.9544], ["O", 0.9335, 0.308, 0.8762], ["Zr", 0.9674, 0.6442, 0.6185], ["O", 0.7915, 0.123, 0.9346], ["Zr", 0.8468, 0.3376, 0.5584], ["O", 0.1326, 0.1686, 0.6032], ["Zr", 0.1751, 0.8457, 0.539], ["Zr", 0.5257, 0.7699, 0.8228], ["O", 0.9649, 0.2081, 0.535], ["O", 0.3632, 0.3673, 0.4649], ["O", 0.3578, 0.5931, 0.677]]}, "structure_after_r2scan": {"lattice_angstrom": [[10.9, 0.0, 0.0], [0.0, 10.9, 0.0], [0.0, 0.0, 30.565]], "sites_fractional": [["Ga", 0.0445, 0.0196, 0.4481], ["Ga", 0.2524, 0.2589, 0.435], ["Ga", 0.9973, 0.5027, 0.4426], ["Ga", 0.2295, 0.7183, 0.4429], ["Ga", 0.5016, 0.0195, 0.4443], ["Ga", 0.7405, 0.2418, 0.4475], ["Ga", 0.5234, 0.5138, 0.4544], ["Ga", 0.7341, 0.7454, 0.4513], ["P", 0.1165, 0.3793, 0.3969], ["P", 0.3754, 0.1252, 0.3961], ["P", 0.1265, 0.8697, 0.4009], ["P", 0.3832, 0.6176, 0.4048], ["P", 0.6289, 0.381, 0.4042], ["P", 0.8836, 0.1224, 0.4076], ["P", 0.6172, 0.8733, 0.4045], ["P", 0.8686, 0.6326, 0.4036], ["Ga", 0.9953, 0.2457, 0.3565], ["Ga", 0.2491, 0.9963, 0.3554], ["Ga", 0.9965, 0.7501, 0.3568], ["Ga", 0.2533, 0.5017, 0.3568], ["Ga", 0.5052, 0.2549, 0.3568], ["Ga", 0.7503, 0.9985, 0.3601], ["Ga", 0.4977, 0.7495, 0.3579], ["Ga", 0.7509, 0.5025, 0.3576], ["P", 0.125, 0.125, 0.312], ["P", 0.375, 0.375, 0.312], ["P", 0.125, 0.625, 0.312], ["P", 0.375, 0.875, 0.312], ["P", 0.625, 0.125, 0.312], ["P", 0.875, 0.375, 0.312], ["P", 0.625, 0.625, 0.312], ["P", 0.875, 0.875, 0.312], ["Ga", 0.0, 0.0, 0.2675], ["Ga", 0.25, 0.25, 0.2675], ["Ga", 0.0, 0.5, 0.2675], ["Ga", 0.25, 0.75, 0.2675], ["Ga", 0.5, 0.0, 0.2675], ["Ga", 0.75, 0.25, 0.2675], ["Ga", 0.5, 0.5, 0.2675], ["Ga", 0.75, 0.75, 0.2675], ["P", 0.125, 0.375, 0.2229], ["P", 0.375, 0.125, 0.2229], ["P", 0.125, 0.875, 0.2229], ["P", 0.375, 0.625, 0.2229], ["P", 0.625, 0.375, 0.2229], ["P", 0.875, 0.125, 0.2229], ["P", 0.625, 0.875, 0.2229], ["P", 0.875, 0.625, 0.2229], ["Ga", 0.0, 0.25, 0.1783], ["Ga", 0.25, 0.0, 0.1783], ["Ga", 0.0, 0.75, 0.1783], ["Ga", 0.25, 0.5, 0.1783], ["Ga", 0.5, 0.25, 0.1783], ["Ga", 0.75, 0.0, 0.1783], ["Ga", 0.5, 0.75, 0.1783], ["Ga", 0.75, 0.5, 0.1783], ["P", 0.125, 0.125, 0.1337], ["P", 0.375, 0.375, 0.1337], ["P", 0.125, 0.625, 0.1337], ["P", 0.375, 0.875, 0.1337], ["P", 0.625, 0.125, 0.1337], ["P", 0.875, 0.375, 0.1337], ["P", 0.625, 0.625, 0.1337], ["P", 0.875, 0.875, 0.1337], ["Ga", 0.9981, 0.001, 0.0855], ["Ga", 0.2461, 0.2515, 0.0903], ["Ga", 0.9998, 0.4999, 0.0894], ["Ga", 0.2467, 0.7541, 0.0897], ["Ga", 0.5072, 0.9936, 0.0896], ["Ga", 0.7534, 0.2456, 0.087], ["Ga", 0.502, 0.499, 0.0894], ["Ga", 0.7472, 0.7534, 0.0879], ["P", 0.1181, 0.3693, 0.0442], ["P", 0.3779, 0.1268, 0.0496], ["P", 0.1304, 0.876, 0.0399], ["P", 0.3685, 0.6224, 0.0475], ["P", 0.6319, 0.381, 0.0427], ["P", 0.8641, 0.1139, 0.0374], ["P", 0.623, 0.8705, 0.0409], ["P", 0.8815, 0.6312, 0.0444], ["Ga", 0.9869, 0.252, 0.9977], ["Ga", 0.2948, 0.9779, 0.0037], ["Ga", 0.0142, 0.7366, 0.9953], ["Ga", 0.2247, 0.5185, 0.0056], ["Ga", 0.505, 0.2419, 0.0051], ["Ga", 0.72, 0.0073, 0.9832], ["Ga", 0.485, 0.7399, 0.9997], ["Ga", 0.7757, 0.4954, 0.9995], ["O", 0.8683, 0.9518, 0.8358], ["O", 0.9787, 0.5002, 0.7794], ["O", 0.5367, 0.4588, 0.7861], ["O", 0.9749, 0.4742, 0.5808], ["Zr", 0.6122, 0.6032, 0.5512], ["O", 0.0563, 0.9716, 0.5064], ["Ti", 0.1456, 0.4571, 0.7523], ["O", 0.73, 0.2855, 0.5077], ["O", 0.3156, 0.1475, 0.6867], ["O", 0.7738, 0.5692, 0.9437], ["Zr", 0.5367, 0.1055, 0.8188], ["O", 0.31, 0.3824, 0.7485], ["O", 0.6454, 0.6221, 0.4795], ["O", 0.4885, 0.491, 0.5153], ["O", 0.7007, 0.8457, 0.7124], ["O", 0.1406, 0.7175, 0.8915], ["O", 0.4395, 0.0237, 0.6115], ["O", 0.9542, 0.8066, 0.9466], ["O", 0.8176, 0.7172, 0.8726], ["Ti", 0.345, 0.3869, 0.5247], ["O", 0.4906, 0.3838, 0.6888], ["O", 0.0059, 0.5069, 0.8969], ["O", 0.1758, 0.3369, 0.5229], ["O", 0.4871, 0.6962, 0.7552], ["O", 0.587, 0.1178, 0.9752], ["O", 0.4901, 0.3389, 0.8627], ["O", 0.0742, 0.196, 0.9523], ["O", 0.9641, 0.1642, 0.8127], ["Ti", 0.8562, 0.43, 0.9141], ["O", 0.5712, 0.7876, 0.5492], ["Zr", 0.5742, 0.1811, 0.528], ["O", 0.5611, 0.581, 0.8669], ["Ti", 0.1565, 0.5669, 0.9103], ["O", 0.2748, 0.9458, 0.8843], ["O", 0.1125, 0.6117, 0.9732], ["Zr", 0.1751, 0.1047, 0.9105], ["O", 0.2402, 0.9991, 0.5625], ["O", 0.1561, 0.1455, 0.4648], ["O", 0.8796, 0.2567, 0.6159], ["O", 0.097, 0.7855, 0.7219], ["O", 0.8597, 0.3062, 0.7579], ["Zr", 0.8484, 0.6358, 0.8098], ["O", 0.7941, 0.8481, 0.4932], ["O", 0.6814, 0.7188, 0.7989], ["O", 0.5334, 0.9365, 0.8023], ["O", 0.6995, 0.8665, 0.9481], ["O", 0.7418, 0.3463, 0.6882], ["Zr", 0.0906, 0.517, 0.5314], ["O", 0.8903, 0.9809, 0.583], ["Ti", 0.7967, 0.9047, 0.6686], ["Zr", 0.4216, 0.5368, 0.7267], ["Ti", 0.9613, 0.1138, 0.6108], ["O", 0.4429, 0.0234, 0.5017], ["O", 0.6256, 0.0201, 0.5556], ["Ti", 0.6134, 0.4434, 0.8363], ["O", 0.9459, 0.4406, 0.4968], ["O", 0.2579, 0.8745, 0.6556], ["Zr", 0.9806, 0.8204, 0.8843], ["O", 0.0209, 0.007, 0.8935], ["Zr", 0.7462, 0.1783, 0.7205], ["O", 0.9166, 0.7946, 0.6525], ["Zr", 0.3116, 0.6312, 0.6138], ["Zr", 0.2497, 0.0502, 0.6366], ["Zr", 0.6106, 0.207, 0.9142], ["Ti", 0.9454, 0.3417, 0.8109], ["Zr", 0.3055, 0.3361, 0.8275], ["O", 0.046, 0.6952, 0.5508], ["O", 0.4913, 0.0804, 0.8868], ["Ti", 0.9545, 0.0117, 0.7883], ["O", 0.5135, 0.8175, 0.8873], ["Zr", 0.6174, 0.0833, 0.6259], ["O", 0.291, 0.4927, 0.9507], ["Zr", 0.4359, 0.2326, 0.7234], ["Zr", 0.4377, 0.9189, 0.5557], ["Zr", 0.8686, 0.1148, 0.8738], ["Zr", 0.6695, 0.7194, 0.9158], ["Zr", 0.1361, 0.1516, 0.5333], ["O", 0.8804, 0.3726, 0.9709], ["O", 0.8063, 0.6159, 0.7427], ["O", 0.1162, 0.6784, 0.6315], ["O", 0.6083, 0.1866, 0.7636], ["O", 0.1268, 0.5971, 0.469], ["O", 0.3912, 0.8608, 0.9724], ["O", 0.7942, 0.0779, 0.661], ["O", 0.4068, 0.249, 0.546], ["O", 0.7872, 0.6975, 0.5734], ["O", 0.2649, 0.5173, 0.5633], ["O", 0.5999, 0.589, 0.6943], ["Ti", 0.1009, 0.8258, 0.6664], ["O", 0.272, 0.8048, 0.4919], ["O", 0.5029, 0.5728, 0.6053], ["O", 0.294, 0.4927, 0.8706], ["O", 0.0595, 0.9986, 0.6514], ["O", 0.2393, 0.228, 0.8701], ["O", 0.5744, 0.145, 0.6853], ["O", 0.3886, 0.1937, 0.7923], ["O", 0.1245, 0.3499, 0.8031], ["O", 0.2272, 0.5969, 0.7612], ["O", 0.0068, 0.7314, 0.8182], ["O", 0.6937, 0.1624, 0.8513], ["Zr", 0.1609, 0.7732, 0.7839], ["O", 0.486, 0.3241, 0.9509], ["Zr", 0.8796, 0.461, 0.7151], ["O", 0.3111, 0.0687, 0.9528], ["Zr", 0.7566, 0.8759, 0.5545], ["O", 0.8587, 0.0358, 0.7404], ["O", 0.7908, 0.4648, 0.8286], ["O", 0.1065, 0.9505, 0.7877], ["O", 0.6833, 0.8964, 0.6264], ["O", 0.0576, 0.4412, 0.7022], ["Zr", 0.445, 0.4795, 0.9162], ["Ti", 0.6542, 0.7037, 0.7369], ["Ti", 0.4081, 0.9439, 0.9136], ["O", 0.8256, 0.5435, 0.6555], ["O", 0.3207, 0.7796, 0.576], ["O", 0.7114, 0.4651, 0.5819], ["O", 0.6147, 0.1357, 0.4625], ["O", 0.6959, 0.374, 0.9016], ["O", 0.3194, 0.7782, 0.8142], ["O", 0.6327, 0.2347, 0.59], ["Zr", 0.6394, 0.4624, 0.6481], ["O", 0.5281, 0.6291, 0.9538], ["O", 0.9153, 0.3015, 0.8724], ["Zr", 0.9303, 0.6385, 0.6115], ["O", 0.777, 0.113, 0.9309], ["Zr", 0.8489, 0.3407, 0.5583], ["O", 0.1287, 0.1688, 0.6027], ["Zr", 0.1563, 0.8413, 0.5375], ["Zr", 0.4955, 0.7683, 0.821], ["O", 0.9626, 0.189, 0.5437], ["O", 0.358, 0.3618, 0.4652], ["O", 0.3329, 0.5938, 0.6759]]}, "definitions": "The barrier for holes is the channel's valence edge less the insulator's, and that for electrons is the insulator's conduction edge less the channel's. By our own rule, the glass's valence edge passes over one filled level for every 20 anions, which in oxides usually puts it 0.2 to 0.7 eV under the highest, and with nitrogen can put it further. Its conduction edge passes over up to as many empty levels that are spread over fewer than ten atoms.", "run_times": ["r²SCAN and HSE06 on the channel's crystal in our DFT code (8 atoms): 15 s on 16 vCPUs (AMD EPYC).", "melt, quench and vibrations of the glass with PET-MAD, 6 runs (99 atoms): 1,515 to 1,631 s each on 4 vCPUs (AMD EPYC).", "r²SCAN relaxation of the glass in our DFT code, 6 runs (99 atoms): 95 to 451 s each on 16 vCPUs (AMD EPYC, Intel Xeon).", "levels of the glass in our DFT code, once with HSE06 and twice with dielectric-dependent PBE0, 6 runs (99 atoms): 178 to 382 s each on 16 vCPUs (AMD EPYC, Intel Xeon).", "melt and quench of the insulator on the channel with PET-MAD, 10 runs (220 atoms): 742 to 2,290 s each on 16 vCPUs (AMD EPYC, Intel Xeon).", "r²SCAN relaxation of the stack in our DFT code, 10 runs (220 atoms): 167 to 318 s each on 16 vCPUs (AMD EPYC, Intel Xeon)."]}